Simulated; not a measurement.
{"formula": "Ca2LaPtO6", "space_group": "P2_1/c", "property": "relaxed structure and formation energy", "method": {"name": "r²SCAN", "program": "our DFT code", "known_error": "On oxides and halides in our tests, it missed measured formation enthalpies by 0.07 eV per atom and volumes by 1% on average. Its competing phases and elements may have used any of our builds. Put on one zero, their energies agreed within 0.13 meV per atom in nine of ten, but about one magnetic run in fifty ended in another state."}, "notes": ["A learned potential took the relaxation's first steps, and DFT finished it. No distortion of lower symmetry was looked for, except any that an order of spins or orbitals brings, so the crystal may be unstable against one.", "The values with spin–orbit coupling rest on a further run, with no atom moved and the spins started along c. All the others leave it out. In our tests on six compounds, our DFT code and VASP differed by 0.01 eV per atom on average in the coupling's effect on the formation energy.", "The hull is built from a list of measured and predicted phases of these elements, in the same method. Most of those were relaxed by a learned potential and then loosely by DFT, which in a few left the potential's cell as it was.", "In our tests the cohesive energies of 22 transition metals missed by 0.4 eV per atom on average, and a compound carries its elements' errors in proportion.", "A label such as O1 counts that element's sites, in the structure's order.", "The formation energy is relative to fcc Ca, double hcp La, fcc Pt and O₂ molecules.", "Our list of phases has no other structure of this formula, so none was compared.", "Without a U, r²SCAN can turn an insulating oxide or halide with moments into a metal.", "The magnetic orders were compared without spin–orbit coupling, which is strong on Pt, and can change which is lowest.", "r²SCAN can give a metal moments that are too large, or that the real one lacks, and can choose the wrong order."], "caution": "Some of these results are doubtful; see the notes after them.", "values": {"formation_energy_eV_per_atom": -2.389, "energy_above_hull_meV_per_atom": 111, "cohesive_energy_eV_per_atom": 5.47, "band_gap_eV": 0.0, "states_at_fermi_level_per_eV_per_atom": 0.33, "unenhanced_sommerfeld_coefficient_mJ_per_K2_per_mol_of_atoms": 0.78, "density_g_per_cm3": 6.17, "volume_Å3_per_atom": 13.73, "magnetic_order": "ferromagnetic", "kind_of_order_is_decided_in_this_method": true, "net_moment_μB_per_formula_unit": 1.0, "formation_energy_with_spin_orbit_eV_per_atom": -2.411, "band_gap_with_spin_orbit_eV": 0.0, "states_at_fermi_level_with_spin_orbit_per_eV_per_atom": 0.51, "dimensions_of_bonding": 3, "is_polar": false, "nearest_neighbours_Å": {"Pt–O": 1.98, "La–O": 2.31, "Ca–O": 2.34}, "neighbours": {"Ca": "8 O (6 at 2.34 to 2.64 and 2 at 2.99 to 3.07 Å) [1 more O at 3.50 Å]", "La": "6 O (2 at 2.31, 2 at 2.40 and 2 at 2.41 Å) [LaO₆ octahedron, angles 84 to 96°]", "Pt": "6 O (2 at 1.98 and 4 at 1.99 Å) [PtO₆ octahedron]", "O1": "1 Pt at 1.99 Å, 2 Ca at 2.36 and 2.43 Å and 1 La at 2.41 Å", "O2": "1 Pt at 1.99 Å, 1 La at 2.31 Å and 3 Ca (1 at 2.34, 1 at 2.64 and 1 at 2.99 Å)", "O3": "1 Pt at 1.98 Å, 3 Ca (1 at 2.37, 1 at 2.55 and 1 at 3.07 Å) and 1 La at 2.40 Å"}, "shortest_distances_of_other_pairs_Å": {"Ca–La": 3.31, "Ca–Pt": 3.34, "Ca–Ca": 3.92}, "lowest_mixture_of_other_formulas": [{"formula": "Ca5Pt3O12", "space_group": "P-62m", "share_of_atoms": 0.444, "formation_energy_eV_per_atom": -2.027, "structure_is_from": "our own calculations"}, {"formula": "CaLa2PtO6", "space_group": "P2_1/c", "share_of_atoms": 0.222, "formation_energy_eV_per_atom": -2.777, "structure_is_from": "Alexandria"}, {"formula": "La2O2(O2)", "space_group": "C2/m", "share_of_atoms": 0.167, "formation_energy_eV_per_atom": -3.141, "structure_is_by_analogy": true}, {"formula": "Ca6PtO8", "space_group": "Fm-3m", "share_of_atoms": 0.167, "formation_energy_eV_per_atom": -2.756, "structure_is_by_analogy": true}], "energy_above_that_mixture_meV_per_atom": 111}, "structure": {"cell": {"a": 5.668, "b": 5.923, "c": 9.877, "beta": 124.12}, "sites": [["Ca", "4e", 0.2699, 0.0574, 0.7464], ["La", "2a", 0, 0, 0], ["Pt", "2d", 0.5, 0, 0.5], ["O", "4e", 0.1512, 0.0614, 0.2787], ["O", "4e", 0.2813, 0.6843, 0.0624], ["O", "4e", 0.4094, 0.2261, 0.078]], "relaxed_in": "r²SCAN", "before_relaxation": {"source": "a calculated one from the Alexandria database", "space_group": "P2_1/c", "cell": {"a": 5.719, "b": 5.969, "c": 9.966, "beta": 124.04}, "sites": [["Ca", "4e", 0.2677, 0.0556, 0.7463], ["La", "2a", 0, 0, 0], ["Pt", "2d", 0.5, 0, 0.5], ["O", "4e", 0.1497, 0.0625, 0.2763], ["O", "4e", 0.2786, 0.684, 0.0606], ["O", "4e", 0.4046, 0.2231, 0.0769]]}}, "notes_on_the_results": {"notes": ["The states at the Fermi level are averaged over about 0.1 eV. Its bands overlap so little that this average may be what gives it most of them, so they and the Sommerfeld coefficient are only rough.", "Through its 8 O, Ca shares faces with 1 La and 1 Pt, edges with 4 Ca, 2 La and 2 Pt, and corners with 6 Ca, 1 La and 1 Pt. Through its 6 O, La shares faces with 2 Ca, edges with 4 Ca, and corners with 2 Ca and 6 Pt. Through its 6 O, Pt shares faces with 2 Ca, edges with 4 Ca, and corners with 2 Ca and 6 La.", "Any gap is under 0.05 eV, as the valence and conduction bands touch or nearly do.", "Spin–orbit coupling's change in the states at the Fermi level is so large that it may come from a sharp peak in the density of states, and is then unreliable.", "Spin–orbit coupling takes its largest spin moment from 0.35 to 0.21 μB."]}, "run_times": {"relaxation_and_ground_state": ["The learned potential PET-MAD, first guess at the structure, which DFT may not use (20 atoms): 11 s on 4 vCPUs (Intel Xeon).", "Our DFT code, r²SCAN single point, 2 runs (20 atoms): 21 s (36 k-points, spin-polarised) and 23 s (96 k-points, light settings) on 4 vCPUs.", "Our DFT code, r²SCAN single point, 16 runs (spin-polarised): from 13 s (20 atoms, 96 k-points, light settings) to 3.5 min (80 atoms, 96 k-points) on 16 vCPUs (AMD EPYC), summing to 12 min.", "Our DFT code, r²SCAN relaxation, 4 runs (spin-polarised): from 43 s (20 atoms, 150 k-points, 9 steps) to 4.7 min (80 atoms, 40 k-points, 5 steps) on 16 vCPUs (AMD EPYC), summing to 7.7 min.", "Our DFT code, r²SCAN single point with band energies, 2 runs (20 atoms, 384 k-points, spin-polarised): 51 s (bands at 27 k-points) and 79 s (bands at 256 k-points) on 16 vCPUs (AMD EPYC).", "Our DFT code, r²SCAN single point with density of states (20 atoms, 80 k-points, 640-point k-mesh for the density of states, spin-polarised): 59 s on 16 vCPUs (AMD EPYC).", "Our DFT code, r²SCAN+SOC single point with density of states (20 atoms, 80 k-points, 640-point k-mesh for the density of states): 2.5 min on 16 vCPUs (AMD EPYC).", "Together these used 7.0 vCPU-hours."]}}